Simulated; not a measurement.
{"formula": "BiSn4Te3", "space_group": "I4/mmm", "property": "orbital make-up of the electronic states", "method": {"name": "r²SCAN+rVV10, with Löwdin's projections of the states", "program": "our DFT code", "known_error": "In our tests on 61 crystals, our DFT code and VASP agreed within 0.05 eV on a centre and 1 point on a share nine times in ten, but another choice of orbitals often changes a share by 10 to 60% of itself, and typically moves a centre by 0.1 eV, or by 0.3 for an early metal's d and 0.7 for a metal's p."}, "notes": ["Our DFT code projects the states on free atoms' orbitals, made orthogonal by Löwdin's method, and our own script averages over energy, so counts and shares are approximate.", "A shell's centre is the mean energy of the middle 80% of its filled states, over all its element's atoms, and its marks are the means around their 10% and 90% points. Its count includes its share of the bonds, so a formally empty shell has one too.", "Energies are from the Fermi level, and states are counted down to −17 eV. A shell may have gaps between its marks, so its centre is a mean and needn't be a level. Weight in a distant band can pull a mark far out, and the centre too.", "Densities of states are of both spins, and are converged to about 5%, except beside narrow peaks and in dips. Those at the Fermi level are averaged over about 0.1 eV, so beside a steep edge they take in its tail.", "The rest of the states lies in shells that aren't named, such as most elements' outer s, or in no orbital, as between the atoms.", "These states are calculated without spin–orbit coupling, which would split Bi 6p, Sn 5p and Te 5p."], "structure": {"cell": {"a": 6.286, "c": 12.69}, "sites": [["Bi", "2a", 0, 0, 0], ["Sn", "4c", 0, 0.5, 0], ["Sn", "4e", 0, 0, 0.2488], ["Te", "2b", 0, 0, 0.5], ["Te", "4d", 0, 0.5, 0.25]], "relaxed_in": "r²SCAN+rVV10", "starting_structure": "a calculated one from the Alexandria database"}, "values": {"filled_shells": {"Bi 6s": {"electrons_per_atom": 1.7, "centre_eV": -10.84, "lower_mark_eV": -11.9, "upper_mark_eV": -6.0}, "Bi 6p": {"electrons_per_atom": 3.3, "centre_eV": -2.69, "lower_mark_eV": -7.2, "upper_mark_eV": -0.4}, "Sn 5s": {"electrons_per_atom": 1.8, "centre_eV": -6.47, "lower_mark_eV": -9.5, "upper_mark_eV": -1.3}, "Sn 5p": {"electrons_per_atom": 2.1, "centre_eV": null, "lower_mark_eV": null, "upper_mark_eV": -1.0}, "Te 5s": {"electrons_per_atom": 1.8, "centre_eV": -11.51, "lower_mark_eV": -12.4, "upper_mark_eV": -7.3}, "Te 5p": {"electrons_per_atom": 4.3, "centre_eV": -3.06, "lower_mark_eV": -6.6, "upper_mark_eV": -1.0}}, "states_at_the_fermi_level_per_eV_per_atom": 0.42, "mean_states_per_eV_per_atom_in_ranges_from_the_fermi_level": {"−1.5 to 0 eV": 0.47, "−0.3 to 0 eV": 0.44, "0 to 0.3 eV": 0.36, "0 to 1.5 eV": 0.39}, "shares_at_the_fermi_level_percent": {"Bi 6p": 26, "Sn 5p": 25, "Te 5p": 25, "Sn 5s": 17, "Te 5s": 2, "Bi 6s": 1, "the rest": 3}, "states_at_the_fermi_level_per_eV_per_atom_of_its_element": {"Bi 6s": 0.046, "Bi 6p": 0.88, "Sn 5s": 0.15, "Sn 5p": 0.21, "Te 5s": 0.02, "Te 5p": 0.28}}, "ground_state": {"method": "r²SCAN+rVV10", "program": "our DFT code", "energy_above_hull_meV_per_atom": 40, "magnetic_order": "none"}, "notes_on_the_results": {"notes": ["Part of Sn 5p lies far down, among the s bands, which pull its lower mark down to −10.5 eV, and can pull its centre too, which comes out at −3.63 eV, so neither is given as a value.", "Within 1.5 eV of the Fermi level the density of states, per eV and atom and averaged over about 0.1 eV, is highest (0.81) at +1.25 eV. Within 1.5 eV of the Fermi level it is lowest (0.009) at +0.55 eV.", "The remaining notes are on the crystal's structure and ground state.", "The crystal's relaxation began in space group Pmmn with 16 atoms in the primitive cell, and ended within 0.03 Å of the higher symmetry of space group I4/mmm."]}, "run_times": {"this_property": ["Our DFT code, r²SCAN+rVV10 single point with density of states (8 atoms, 7×7×7 k-mesh, 12×12×12 k-mesh for the density of states): 25 s on 16 vCPUs (Intel Xeon)."]}}